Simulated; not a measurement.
{"formula": "Ag2Ni2AsO6", "space_group": "C2/m", "property": "relaxed structure and formation energy", "method": {"name": "r²SCAN+U (U = 2.4 eV on Ni)", "program": "dft", "known_error": "On oxides and halides with a U in our tests, it missed measured formation enthalpies by 0.03 eV per atom and volumes by 1% on average. Its competing phases and elements may have used one too. Put on one zero, their energies agreed within 0.13 meV per atom in nine of ten, but about one magnetic run in fifty ended in another state."}, "notes": ["A learned potential took the relaxation's first steps, and DFT finished it. No distortion of lower symmetry was looked for, except any that an order of spins or orbitals brings, so the crystal may be unstable against one.", "The hull is built from a list of measured and predicted phases of these elements, in the same method. Most of those were relaxed by a learned potential and then loosely by DFT, which in a few left the potential's cell as it was.", "The energies of the metals with a U, and of O₂, F₂ and Cl₂, each have a shift that is fitted to measured formation enthalpies.", "The states at the Fermi level are averaged over about 0.1 eV.", "A label such as O1 counts that element's sites, in the structure's order.", "The formation energy is relative to fcc Ag, Ni's fitted energy, black As (not its usual form) and O₂'s fitted energy.", "Our list of phases has no other structure of this formula, so none was compared.", "r²SCAN+U can choose the wrong magnetic order, or give one to a crystal that really has none."], "caution": "Some of these results are doubtful; see the notes after them.", "values": {"formation_energy_eV_per_atom": -1.005, "energy_above_hull_meV_per_atom": 30, "band_gap_eV": 0.0, "states_at_fermi_level_per_eV_per_atom": 0.29, "unenhanced_sommerfeld_coefficient_mJ_per_K2_per_mol_of_atoms": 0.69, "density_g_per_cm3": 6.3, "volume_Å3_per_atom": 12.08, "magnetic_order": "ferromagnetic", "kind_of_order_is_decided_in_this_method": false, "net_moment_μB_per_formula_unit": 3.0, "dimensions_of_bonding": 3, "is_polar": false, "nearest_neighbours_Å": {"As–O": 1.81, "Ni–O": 2.02, "Ag–O": 2.1}, "neighbours": {"Ag": "4 O (2 at 2.10 and 2 at 2.86 Å, the nearest two 178° apart) and 3 Ag (1 at 2.82 and 2 at 2.99 Å) [AgO₄, with angles of 63, 116, 121 and 178°; 2 more O at 3.11 Å]", "Ni": "6 O (2 at 2.02, 2 at 2.04 and 2 at 2.05 Å) [NiO₆ octahedron, angles 77 to 99°]", "As": "6 O (2 at 1.81 and 4 at 1.87 Å) [AsO₆ octahedron, angles 86 to 94°]", "O1": "1 As at 1.81 Å, 2 Ni at 2.04 Å and 2 Ag at 2.86 Å", "O2": "1 As at 1.87 Å, 2 Ni at 2.02 and 2.05 Å and 1 Ag at 2.10 Å"}, "shortest_distances_of_other_pairs_Å": {"Ni–Ni": 2.9, "Ag–Ni": 3.36}, "lowest_mixture_of_other_formulas": [{"formula": "Ni3(AsO4)2", "space_group": "Cmce", "share_of_atoms": 0.394, "formation_energy_eV_per_atom": -1.414, "structure_is_from": "the Materials Project"}, {"formula": "AgNiO2", "space_group": "P6_3/mmc", "share_of_atoms": 0.364, "formation_energy_eV_per_atom": -0.76, "structure_is_from": "the Materials Project"}, {"formula": "Ag3AsO4", "space_group": "C2/c", "share_of_atoms": 0.242, "formation_energy_eV_per_atom": -0.831, "structure_is_by_analogy": true}], "energy_above_that_mixture_meV_per_atom": 30}, "structure": {"cell": {"a": 5.047, "b": 8.85, "c": 5.951, "beta": 90.41}, "sites": [["Ag", "4g", 0, 0.1592, 0], ["Ni", "4h", 0, 0.3362, 0.5], ["As", "2c", 0, 0, 0.5], ["O", "4i", 0.2995, 0, 0.6684], ["O", "8j", 0.1524, 0.1544, 0.3296]], "relaxed_in": "r²SCAN+U (U = 2.4 eV on Ni)", "before_relaxation": {"source": "a calculated one from the Alexandria database", "space_group": "C2/m", "cell": {"a": 5.134, "b": 8.982, "c": 6.083, "beta": 93.03}, "sites": [["Ag", "4g", 0, 0.1588, 0], ["Ni", "4h", 0, 0.3363, 0.5], ["As", "2c", 0, 0, 0.5], ["O", "4i", 0.3092, 0, 0.6653], ["O", "8j", 0.1424, 0.1553, 0.3311]]}}, "notes_on_the_results": {"notes": ["Another state ties with parallel spins, which are shown by convention.", "Through its 4 O, Ag shares edges with 1 Ag and 2 As, and corners with 8 Ni. Through its 6 O, Ni shares edges with 3 Ni and 3 As, and corners with 8 Ag. Through its 6 O, As shares edges with 4 Ag and 6 Ni.", "The relaxed crystal is itself among the listed phases, one from Alexandria.", "The magnetic order is undecided, since the lowest states are too close to rank with confidence.", "Occupations of the d shells' natural orbitals, out of 1 for each spin, with U = 2.4 eV on Ni: Ni, majority 1.00 × 2, 0.99, 0.97, 0.95 and minority 1.00 × 3, 0.17 × 2.", "The electrons with a U may settle in several states, and this is the lowest that a search found in this cell.", "Its Fermi level lies about 0.6 eV below a gap of about 1.3 eV, with 1 hole between them for every 11 atoms.", "The crystal comes out as a metal with its U, which suits insulators: a U favours moments, and an order of charges or orbitals that would open a gap can be missed."]}, "run_times": {"relaxation_and_ground_state": ["The learned potential PET-OMat, first guess at the structure, which DFT may not use (11 atoms): 11 s on 4 vCPUs (AMD EPYC).", "r²SCAN+U single point, 5 runs (11 atoms): from 5 s (45 k-points, spin-polarised, light settings) to 20 s (75 k-points, spin-polarised) on 4 vCPUs, summing to 68 s.", "r²SCAN+U single point, 22 runs (spin-polarised): from 9 s (11 atoms, 240 k-points, light settings) to 2.6 min (44 atoms, 200 k-points) on 16 vCPUs (AMD EPYC), summing to 11 min.", "r²SCAN+U search for the lowest filling of the orbitals, 2 runs (11 atoms, 3×3×3 k-mesh, spin-polarised, light settings): 15 to 21 s each on 4 vCPUs (Intel Xeon).", "r²SCAN+U relaxation, 3 runs (spin-polarised): from 11 s (11 atoms, 300 k-points, 2 steps) to 2.0 min (44 atoms, 100 k-points, 5 steps) on 16 vCPUs (AMD EPYC), summing to 2.6 min.", "r²SCAN+U relaxation (22 atoms, 400 k-points, spin-polarised, 7 steps): 8 s on one H100 GPU.", "r²SCAN+U single point with band energies, 2 runs (11 atoms, 800 k-points, spin-polarised): 28 s (bands at 20 k-points) and 45 s (bands at 483 k-points) on 16 vCPUs (AMD EPYC).", "Together these used 4.0 vCPU-hours and 8 s of an H100."]}}